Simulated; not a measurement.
{"formula": "TaB3", "space_group": "C2/m", "property": "Bader charges", "method": {"name": "r²SCAN, with Bader's analysis of the density", "program": "our DFT code", "known_error": "In our tests on over 100 crystals, our DFT code's and VASP's mean charges of an element differed by 0.01 e in the median, and by about 0.3 e at most, in perchlorates, where our DFT code's match a calculation with all the electrons."}, "notes": ["Sites are numbered by element in the order of the structure's list, and are given only where an element's atoms differ by 0.05 e or more.", "A Bader charge is not an oxidation state: in a salt it's usually smaller, and in an alloy it also counts how the atoms share the space.", "Our own script averages the atoms' charges, and gives any maximum of the density on a bond between two like atoms of a non-metal or metalloid to those atoms.", "Electrons between the atoms, as in an electride, count as an atom's unless the density has a maximum there.", "The values leave out spin–orbit coupling."], "structure": {"cell": {"a": 3.079, "b": 5.312, "c": 8.396, "beta": 93.89}, "sites": [["Ta", "4i", 0.0365, 0, 0.1965], ["B", "4g", 0, 0.3339, 0], ["B", "8j", 0.0853, 0.3286, 0.3985]], "relaxed_in": "r²SCAN", "starting_structure": "a calculated one from the Open Quantum Materials Database"}, "values": {"mean_charges_e": {"Ta": 1.53, "B": -0.51}, "charges_of_unlike_sites_e": {"B1": -0.78, "B2": -0.37}, "mean_basin_volumes_Å3": {"Ta": 11.4, "B": 7.6}}, "ground_state": {"method": "r²SCAN", "program": "our DFT code", "energy_above_hull_meV_per_atom": 130, "magnetic_order": "none"}, "run_times": {"this_property": ["Our DFT code, r²SCAN single point with Bader charges (8 atoms, 1,296 k-points): 9 s on 16 vCPUs (AMD EPYC)."]}}